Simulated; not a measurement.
{"formula": "Sr3FeSb2O9", "space_group": "C2/m", "property": "electric field gradients and quadrupole couplings", "method": {"name": "r²SCAN+U (U = 2.5 eV on Fe)", "program": "dft", "known_error": "In our tests on 74 crystals, none a known magnet or with a U, 83 quadrupole couplings lay typically 10% from the measured ones, but small ones can be far off, and in four salts with nearly degenerate d orbitals Fe's Mössbauer splittings were mostly 1.6 to 3 times too large."}, "notes": ["The gradients are for atoms at rest. Vzz is the tensor's principal value of largest size. A coupling is the size of eQVzz/h, for the isotope's tabulated quadrupole moment Q (Stone, IAEA, INDC(NDS)-0833, 2021). A site's number counts its element's sites in the structure's order.", "Spin–orbit coupling is left out, which can move the gradients at and beside Sb. In our tests it moved some heavy elements' by next to nothing, and Bi's in Bi₂Se₃ by over half.", "The gradients are those of the magnetic state, whose order, uneven filling of the orbitals or slight distortion can give a site a gradient or an asymmetry that the structure's symmetry forbids. Where it makes a site's atoms differ, the largest is given. An NQR line leaves out the hyperfine field of that order, which would split it.", "The remaining notes are on the crystal's structure and ground state.", "r²SCAN+U can choose the wrong magnetic order, or give one to a crystal that really has none.", "With a U, an order of the d orbitals can distort a crystal far more than it really does."], "caution": "The crystal's structure or ground state is in some doubt; see the notes after the results.", "values": {"sites": {"Sr1": {"Vzz_1e21_V_per_m2": -4.65, "asymmetry": 0.21, "isotope": "87Sr", "quadrupole_coupling_size_MHz": 34.3, "highest_NQR_line_MHz": 5.69}, "Sr2": {"Vzz_1e21_V_per_m2": 2.53, "asymmetry": 0.11, "isotope": "87Sr", "quadrupole_coupling_size_MHz": 18.7, "highest_NQR_line_MHz": 3.11}, "Fe": {"Vzz_1e21_V_per_m2": 15.4, "asymmetry": 0.07}, "Sb": {"Vzz_1e21_V_per_m2": 5.02, "asymmetry": 0.38, "Vzz_axis": "at 62° to its shortest bond (to O)", "isotope": "121Sb", "quadrupole_coupling_size_MHz": 65.9, "highest_NQR_line_MHz": 19.3}, "O1": {"Vzz_1e21_V_per_m2": 12.2, "asymmetry": 0.0, "isotope": "17O", "quadrupole_coupling_size_MHz": 7.56, "highest_NQR_line_MHz": 2.27}, "O2": {"Vzz_1e21_V_per_m2": 12.3, "asymmetry": 0.05, "isotope": "17O", "quadrupole_coupling_size_MHz": 7.6, "highest_NQR_line_MHz": 2.28}, "O3": {"Vzz_1e21_V_per_m2": 8.83, "asymmetry": 0.0, "isotope": "17O", "quadrupole_coupling_size_MHz": 5.47, "highest_NQR_line_MHz": 1.64}, "O4": {"Vzz_1e21_V_per_m2": 9.14, "asymmetry": 0.07, "isotope": "17O", "quadrupole_coupling_size_MHz": 5.66, "highest_NQR_line_MHz": 1.7}}}, "structure": {"cell": {"a": 9.776, "b": 5.694, "c": 7.01, "beta": 91.44}, "sites": [["Sr", "2a", 0, 0, 0], ["Sr", "4i", 0.3337, 0, 0.3485], ["Fe", "2c", 0, 0, 0.5], ["Sb", "4i", 0.3291, 0, 0.8293], ["O", "2b", 0, 0.5, 0], ["O", "4e", 0.25, 0.25, 0], ["O", "4i", 0.1563, 0, 0.6892], ["O", "8j", 0.0967, 0.2563, 0.3281]], "relaxed_in": "r²SCAN+U (U = 2.5 eV on Fe)", "starting_structure": "a calculated one from the Alexandria database"}, "ground_state": {"method": "r²SCAN+U", "program": "dft", "energy_above_hull_meV_per_atom": 57, "magnetic_order": "antiferromagnetic"}, "notes_on_the_results": {"notes": ["By Löwdin's projections, Sb's p orbital along the axis of Vzz holds 0.59 electrons, and the two across it 0.59 each on average. These counts move charge from anions to cations, so they compare only between sites with like neighbours, and to about 0.03 electron. In our tests an imbalance of under 0.2 electron followed the gradient poorly.", "At Sr1, Sr2, Fe, O1, O2, O3 and O4, a coarser mesh of k-points may change the gradient by up to a quarter, or by 0.04 × 10²¹ V/m² where it is small.", "The remaining notes are on the crystal's structure and ground state.", "The crystal's relaxation began in space group P-3m1 with 15 atoms in the primitive cell, and didn't keep that symmetry.", "The electrons with a U may settle in several states, and this is the lowest that a search found in this cell.", "The ground state's Fermi level lies about 0.4 eV above a gap of about 1.0 eV, with 2 electrons between them for every 30 atoms.", "The crystal comes out as a metal with its U, which suits insulators: a U favours moments, and an order of charges or orbitals that would open a gap can be missed."]}, "run_times": {"this_property": ["r²SCAN+U single point with electric field gradients, 2 runs (30 atoms, spin-polarised): 54 s (135 k-points) and 60 s (288 k-points) on 16 vCPUs (AMD EPYC).", "r²SCAN+U single point (30 atoms, 288 k-points, spin-polarised): 93 s on 16 vCPUs (AMD EPYC).", "Together these used 55 vCPU-minutes."]}}